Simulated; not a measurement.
{"formula": "Ca2AgRh3O8", "space_group": "R3m", "property": "effective masses", "method": {"name": "r²SCAN without spin–orbit coupling or phonons, as the bare bands' conductivity masses, averaged over each edge's carriers at 300 K", "program": "The DFT code and BoltzTraP2 26.3.1", "known_error": "We have no test on magnets or on bands as narrow as its electrons' and holes', whose masses depend strongly on the functional, and whose real carriers often hop as small polarons."}, "notes": ["A carrier's mass is the harmonic mean over directions.", "The distance to the next band is the least at one k-point, among the states within 0.1 eV of the edge.", "The masses are averaged over magnetic domains.", "The moments are held in their order, which a real crystal may have lost at 300 K. Another order, even of nearly the same energy, can halve or double a heavy mass.", "The remaining notes are on the crystal's structure and ground state.", "r²SCAN can choose the wrong magnetic order, or give one to a crystal that really has none."], "caution": "Some of these results are doubtful; see the notes after them.", "structure": {"cell": {"a": 6.262, "c": 15.953}, "sites": [["Ag", "3a", 0, 0, 0], ["Ca", "3a", 0, 0, 0.2499], ["Ca", "3a", 0, 0, 0.6308], ["Rh", "9b", 0.1672, 0.8328, 0.4618], ["O", "3a", 0, 0, 0.3968], ["O", "3a", 0, 0, 0.8591], ["O", "9b", 0.1495, 0.8505, 0.7327], ["O", "9b", 0.1855, 0.8145, 0.1951]], "relaxed_in": "r²SCAN", "starting_structure": "a calculated one from the Alexandria database"}, "values": {"electron_mass_mₑ": 10, "electron_masses_by_direction_mₑ": {"in the ab plane": 9.1, "along c": 15}, "electron_density_of_states_mass_mₑ": 11, "effective_density_of_conduction_states_at_300_K_per_cm3": 9.6e+20, "distance_to_the_next_conduction_band_of_its_spin_eV": 0.13, "hole_mass_mₑ": 3.8, "hole_masses_by_direction_mₑ": {"in the ab plane": 3.7, "along c": 3.8}, "hole_density_of_states_mass_mₑ": 8.7, "effective_density_of_valence_states_at_300_K_per_cm3": 6.5e+20, "distance_to_the_next_valence_band_of_its_spin_eV": 0.0}, "ground_state": {"method": "r²SCAN", "program": "dft", "energy_above_hull_meV_per_atom": 69, "magnetic_order": "antiferromagnetic"}, "notes_on_the_results": {"notes": ["The gap of these bands, 0.30 eV, is well under HSE06's, 0.84, but HSE06 can overstate the gaps of such compounds, so either may be the nearer.", "The real crystal may be a metal, without these band edges.", "The magnetic cell is twice as large as the crystal's primitive cell. That folds the bands, so the next band can be the same one, brought from another wavevector.", "The remaining notes are on the crystal's structure and ground state.", "In its magnetic order, a distortion shifts atoms by up to 0.01 Å, which is averaged out in the structure that is given.", "Without a U, the gap in r²SCAN of a compound with moments on an open d shell can be several times too narrow.", "The ground state leaves out spin–orbit coupling, which is strong on Rh, and can change or remove the moments, and with them the order and any gap."]}, "run_times": {"this_property": ["r²SCAN single point with band energies, 7 runs (28 atoms, 108 k-points, spin-polarised): from 39 s (bands at 27 k-points) to 4.6 min (bands at 320 k-points) on 16 vCPUs (AMD EPYC), summing to 17 min.", "BoltzTraP2, band interpolation and Boltzmann transport (28 atoms, 18 bands, 581 irreducible k-points): 32 s on 4 vCPUs (AMD EPYC).", "Together these used 4.6 vCPU-hours."]}}